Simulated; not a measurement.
{"formula": "Cs2K2HgBi2", "space_group": "R-3m", "property": "spin–orbit splittings at the band edges", "method": {"name": "r²SCAN with spin–orbit coupling", "program": "dft", "known_error": "In our tests on 11 semiconductors with no atom heavier than tellurium, r²SCAN's split-off energies were typically 5% under the measured ones (in Carrier and Wei, arXiv:cond-mat/0403409), while its gaps are usually too narrow, and its spin splittings have had only one test against measurement (Sakano et al., arXiv:1205.3005)."}, "notes": ["The bands, and so the gap, were made self-consistent with spin–orbit coupling, with no atom moved.", "The crystal has an inversion, which with time reversal keeps every level twofold, so no band's spins are split.", "Coordinates of k are in the reciprocal axes of the conventional cell.", "The remaining notes are on the crystal's structure and ground state.", "The ground state's two gaps alone don't show whether spin–orbit coupling has inverted the bands.", "Without spin–orbit coupling, the gap in r²SCAN+rVV10 of a compound of Pb, Bi or Po can be far wider than the real one, as it is in PbTe and Bi₂Te₃.", "With spin–orbit coupling a gap in r²SCAN+rVV10 is usually too narrow, unless the bands are inverted, so it needn't be nearer the real one than the gap without."], "caution": "Some of these results are doubtful; see the notes after them.", "values": {"r²SCAN_gap_without_the_coupling_eV": 0.74, "r²SCAN_gap_with_the_coupling_eV": 0.4, "valence_top_at": "Γ", "conduction_bottom_at": "Γ", "valence_spin_splitting_meV": 0, "valence_spin_splitting_coefficient_α_eV_Å": 0, "conduction_spin_splitting_meV": 0, "conduction_spin_splitting_coefficient_α_eV_Å": 0}, "structure": {"cell": {"a": 6.173, "c": 32.476}, "sites": [["Cs", "6c", 0, 0, 0.2039], ["K", "6c", 0, 0, 0.3791], ["Hg", "3a", 0, 0, 0], ["Bi", "6c", 0, 0, 0.0841]], "relaxed_in": "r²SCAN+rVV10", "starting_structure": "a calculated one from the Open Quantum Materials Database"}, "ground_state": {"method": "r²SCAN+rVV10", "program": "dft", "energy_above_hull_meV_per_atom": 25, "magnetic_order": "none"}, "notes_on_the_results": {"notes": ["In so narrow a gap the coupling may have inverted the bands, which this calculation doesn't check.", "Without the coupling, the valence edge at the zone-boundary point k = (0.5, 0, 0.5) has three levels within 728 meV. With it, the second pair of levels there lies 543 meV lower than the first, and the third 1.09 eV lower. The closest fit to one threefold level has a split-off energy of 657 meV. That doesn't count as a value, since levels so far apart may be unrelated, and fit by chance.", "Without the coupling, the conduction edge isn't a threefold level that lies clear of the other bands, so it gets no split-off energy."]}, "run_times": {"this_property": ["r²SCAN single point, 2 runs (7 atoms): 10 s (32 k-points) and 19 s (108 k-points) on 4 vCPUs (Intel Xeon).", "r²SCAN single point with band energies, 2 runs (7 atoms, 64 k-points): 14 s (bands at 9 k-points) and 27 s (bands at 49 k-points) on 4 vCPUs (Intel Xeon).", "r²SCAN+SOC single point with band energies (7 atoms, 49 k-points, with a search for the band edges over many further k-points): 14 s on 16 vCPUs (Intel Xeon).", "Together these used 8.4 vCPU-minutes."]}}